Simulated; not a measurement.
{"formula": "Li5Zn2Al2", "space_group": "P-3m1", "property": "optical response and colour of a metal", "method": {"name": "r²SCAN", "program": "our DFT code", "known_error": "In our tests on 21 metals, its reflectance near 633 nm missed the measured one by 4 percentage points in the median, but by 19 to 28 in copper, TiN and AuAl₂, and in an earlier test by 38 in VN."}, "notes": ["The spectrum is that of independent particles, without local fields or spin–orbit coupling. The free electrons' damping isn't calculated, but taken as 0.1 eV. The transitions between bands are smeared by 0.1 eV, and their lifetimes, which would smooth peaks and dips, are left out.", "A reflectance is a flat surface's at normal incidence, and the colour is that of its mirror reflection in daylight. They and ε are means over polarisations. The film is free-standing and has that mean ε, and the sunlight is AM1.5G. The sphere is far smaller than the wavelength, and a value for a range is a mean over photon energy. The dip is the lowest clear local minimum from 390 to 750 nm, and its place is only rough.", "The lowest plasmon is taken as the first energy at which ε₁ rises through zero with an ε₂ under 2, or under 5 if that zero is sharp. The strongest peak of energy loss can lie far higher. Over 8 eV ε₁ often grazes zero, so the plasmon can be many eV wide, and another zero could have counted. Its energy hasn't been tested against measurement."], "values": {"unscreened_plasma_energy_of_free_electrons_eV": 6.07, "least_unscreened_plasma_energy_over_polarisations_eV": 5.35, "polarisation_of_plasmon_and_onset": "across c", "lowest_plasmon_eV": 12.34, "interband_onset_eV": null, "reflectance_percent": {"450 nm": 42, "550 nm": 33, "633 nm": 57, "650 nm": 62}, "permittivity_at_633_nm": {"ε1": -5.0, "ε2": 5.7}, "dip_in_reflectance": {"wavelength_nm": 540, "reflectance_percent": 33}, "interband_ε2": {"0.5 eV": 62, "0.75 eV": 18, "1 eV": 9.9, "1.25 eV": 7.3, "1.5 eV": 9.7, "2 eV": 5.1, "3 eV": 18, "5 eV": 3.4}, "plasmonic_quality_−ε1/ε2_at_633_nm": 0.87, "colour_CIELAB": {"L*": 68, "a*": 18, "b*": -4, "C*": 19}, "sunlight_absorbed_by_an_opaque_piece_percent": 34, "daylight_through_a_10_nm_film_percent": 52, "width_of_hyperbolic_range_eV": 0.0, "absorption_of_a_small_sphere_in_water_um2_per_um3": {"400 to 700 nm": 21, "700 to 1350 nm": 5.9}, "mean_interband_ε2_from_800_to_2500_nm": 15}, "structure": {"cell": {"a": 4.378, "c": 8.197}, "sites": [["Li", "1a", 0, 0, 0], ["Li", "2d", "1/3", "2/3", 0.1287], ["Li", "2d", "1/3", "2/3", 0.4551], ["Zn", "2d", "1/3", "2/3", 0.7725], ["Al", "2c", 0, 0, 0.3289]], "relaxed_in": "r²SCAN", "starting_structure": "a calculated one, made by putting other elements into a structure from the Materials Project or the Crystallography Open Database and relaxing it with the learned potential PET-OMat"}, "ground_state": {"method": "r²SCAN", "program": "our DFT code", "energy_above_hull_meV_per_atom": 2, "magnetic_order": "none"}, "repeats": [{"of": "a metal's optical spectrum", "report": ["Where the record gives no value, any figure that this repeat has for it isn't a value either.", "Optical spectrum by independent particles, in VASP with r²SCAN, on the structure that r²SCAN relaxed in our DFT code, without local fields or spin–orbit coupling. It takes from our DFT code what the highest bands add to ε₁. The free electrons' damping isn't calculated, but taken as 0.1 eV. VASP smears the transitions by 0.16 eV, against 0.1 in our DFT code, so more of the lowest ones' absorption can show at 0.5 eV. VASP's usual k-meshes left some of the spectrum's values unsettled, so they are all from a denser run.", "The free electrons' plasma energy is 6.24 eV (6.6 across c and 5.4 along c). The plasmon is given for light polarised across c, where the crystal conducts best. That polarisation's ε₁ first rises through zero at 2.14 eV, but with an ε₂ of 6.6 that is too damped to count as a plasmon. The lowest zero that is sharp, or has little loss, is the plasmon at 12.45 eV.", "The transitions between bands give a mean ε₂ of 67 at 0.5 eV, 10 at 1 eV, 5.4 at 2 eV, 18 at 3 eV and 3.4 at 5 eV. Up to 8 eV, it has a peak of 20 at 3.2 eV. For light polarised across c, their ε₂ is already over 1 at 0.3 eV, the lowest energy that is looked at, so no onset is given. A clear window, in which it stays under 1 just above the plasmon, is looked for only where the plasmon lies under 5 eV.", "At 633 nm (1.96 eV) the mean ε is −5.5 + 6.0i, so that −ε₁/ε₂ is 0.91, and a flat surface reflects 59%, as a mean over polarisations. By axis, ε is −4.6 + 5.8i across c and −7.4 + 6.4i along c. By axis it reflects 56% across c and 66% along c, a contrast of 11 points by the unrounded values.", "It reflects 43% at 450 nm, 35% at 550 nm and 64% at 650 nm, with a dip to 34% at 525 nm. In daylight that is a lightness L* of 69, with a* = 18 (red is positive and green negative) and b* = −3 (yellow is positive and blue negative), for a chroma of 18.", "An opaque piece absorbs 33% of sunlight (AM1.5G), and a free film 10 nm thick, with its ε averaged over directions, would pass 50% of daylight.", "A sphere of it in water, far smaller than the wavelength, has a cross-section for absorption, in μm² for each μm³, of 21 from 400 to 700 nm and 5.2 from 700 to 1350 nm, as means over photon energy. Between 0.5 and 5 eV its most prominent peak is at 2.04 eV, where it is 35 and ε is −2.4 + 5.8i for the polarisation that absorbs most. By 5 eV it has risen further, to 99. The sphere's plasmon needs ε₁ near −3.5 and a small ε₂.", "From 800 to 2500 nm the transitions between bands give a mean ε₂ of 17. Within that range their ε₂ is 67 at 0.5 eV, 20 at 0.75 eV, 10 at 1 eV, 7.9 at 1.25 eV and 9.2 at 1.5 eV.", "From 2.15 eV to 2.30 eV, ε₁ is negative for one polarisation and positive for another, and that is the widest of several such stretches. But to count as hyperbolic it has to be larger in size than ε₂ in both, and no such range is 0.05 eV wide. Within that stretch it comes nearest at 2.24 eV, where ε is 1.7 + 8.0i across c and −1.3 + 5.1i along c.", "These values are from the mean of the spectra on several k-meshes, whose plasma energies are 6.1, 6.2 and 6.4 eV."]}], "notes_on_the_results": {"notes": ["The free electrons' plasma energy is 6.07 eV (6.4 across c and 5.4 along c). The plasmon is given for light polarised across c, where the crystal conducts best. That polarisation's ε₁ first rises through zero at 2.11 eV, but with an ε₂ of 5.7 that is too damped to count as a plasmon. The lowest zero that is sharp, or has little loss, is the plasmon at 12.34 eV.", "Up to 8 eV, the mean ε₂ of the transitions between bands has a local peak of 21 at 3.2 eV. For light polarised across c, the ε₂ of the transitions between bands is already over 1 at 0.3 eV, the lowest energy that is looked at, so no onset is given. A clear window, in which it stays under 1 just above the plasmon, is looked for only where the plasmon lies under 5 eV.", "At 633 nm, by axis, ε is −3.8 + 5.5i across c and −7.5 + 6.2i along c. Depending on the polarisation, it reflects 52% across c and 67% along c, a contrast of 15 points.", "Between 0.5 and 5 eV, a small sphere of it in water absorbs with its most prominent peak at 2.04 eV, where its cross-section for each volume is 36 μm² per μm³ and ε is −1.8 + 5.5i for the polarisation that absorbs most. By 5 eV that cross-section has risen further, to 102. The sphere's plasmon needs ε₁ near −3.5 and a small ε₂.", "From 2.12 eV to 2.29 eV, ε₁ is negative for one polarisation and positive for another, and that is the widest of several such stretches. But to count as hyperbolic it has to be larger in size than ε₂ in both, and no such range is 0.05 eV wide. Within that stretch it comes nearest at 2.22 eV, where ε is 2.5 + 7.1i across c and −1.6 + 4.6i along c."]}, "run_times": {"this_property": ["Our DFT code, r²SCAN single point with independent-particle optics (9 atoms, 576 k-points, 66 bands, k·p interpolation between the k-points): 58 s on 4 vCPUs (Intel Xeon)."]}}